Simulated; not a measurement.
{"formula": "Ag2MgInF7", "space_group": "Imma", "property": "electric field gradients and quadrupole couplings", "method": {"name": "r²SCAN", "program": "dft", "known_error": "In our tests on 74 crystals, 83 quadrupole couplings of various elements lay typically 10% from the measured ones, and within 25% four times in five, though small ones can be far off."}, "notes": ["The gradients are for atoms at rest. Vzz is the tensor's principal value of largest size. A coupling is the size of eQVzz/h, for the isotope's tabulated quadrupole moment Q (Stone, IAEA, INDC(NDS)-0833, 2021). A site's number counts its element's sites in the structure's order.", "Spin–orbit coupling is left out, which can move the gradients at and beside In. In our tests it moved some heavy elements' by next to nothing, and Bi's in Bi₂Se₃ by over half.", "The remaining notes are on the crystal's structure and ground state.", "r²SCAN puts Cu's and Ag's filled d levels too high, so such a compound's gap is typically 1 to 2 eV too narrow, and can close."], "caution": "Some of these results are doubtful; see the notes after them.", "values": {"sites": {"Ag1": {"Vzz_1e21_V_per_m2": 4.79, "asymmetry": 0.85}, "Ag2": {"Vzz_1e21_V_per_m2": 6.73, "asymmetry": 0.38}, "Mg": {"Vzz_1e21_V_per_m2": -1.35, "asymmetry": 0.18, "isotope": "25Mg", "quadrupole_coupling_size_MHz": 6.5, "highest_NQR_line_MHz": 1.94}, "In": {"Vzz_1e21_V_per_m2": 5.37, "asymmetry": 0.48, "Vzz_axis": "at 64° to its shortest bond (to F)", "isotope": "115In", "quadrupole_coupling_size_MHz": 100, "highest_NQR_line_MHz": 16.4}, "F1": {"Vzz_1e21_V_per_m2": 3.35, "asymmetry": 0.26}, "F2": {"Vzz_1e21_V_per_m2": 5.43, "asymmetry": 0.15}, "F3": {"Vzz_1e21_V_per_m2": 6.84, "asymmetry": 0.34}}}, "structure": {"cell": {"a": 7.466, "b": 10.582, "c": 7.803}, "sites": [["Ag", "4a", 0, 0, 0], ["Ag", "4c", 0.25, 0.25, 0.25], ["Mg", "4d", 0.25, 0.25, 0.75], ["In", "4b", 0, 0, 0.5], ["F", "4e", 0, 0.25, 0.8153], ["F", "8h", 0, 0.1012, 0.269], ["F", "16j", 0.2073, 0.1191, 0.5709]], "relaxed_in": "r²SCAN", "starting_structure": "a calculated one from the Materials Cloud three-dimensional crystals database, as copied in the data set Massive Atomic Diversity"}, "ground_state": {"method": "r²SCAN", "program": "dft", "energy_above_hull_meV_per_atom": 9, "magnetic_order": "none"}, "notes_on_the_results": {"notes": ["By Löwdin's projections, In's p orbital along the axis of Vzz holds 0.32 electrons, and the two across it 0.34 each on average. These counts move charge from anions to cations, so they compare only between sites with like neighbours, and to about 0.03 electron. In our tests an imbalance of under 0.2 electron followed the gradient poorly.", "Where the asymmetry is near 1, Vzz's sign and axis say little."]}, "run_times": {"this_property": ["r²SCAN single point with electric field gradients (22 atoms, 5×5×5 k-mesh): 19 s on 4 vCPUs (AMD EPYC).", "r²SCAN single point (22 atoms, 5×5×5 k-mesh): 28 s on 4 vCPUs (AMD EPYC).", "Together these used 3.1 vCPU-minutes."]}}